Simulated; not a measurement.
{"formula": "RhTe2", "space_group": "Pa-3", "property": "Bader charges", "method": {"name": "r²SCAN, with Bader's analysis of the density", "program": "our DFT code", "known_error": "In our tests on over 100 crystals, our DFT code's and VASP's mean charges of an element differed by 0.01 e in the median, and by about 0.3 e at most, in perchlorates, where our DFT code's match a calculation with all the electrons."}, "notes": ["A Bader charge is not an oxidation state: in a salt it's usually smaller, and in an alloy it also counts how the atoms share the space.", "Our own script averages the atoms' charges, and gives any maximum of the density on a bond between two like atoms of a non-metal or metalloid to those atoms.", "Electrons between the atoms, as in an electride, count as an atom's unless the density has a maximum there.", "The values leave out spin–orbit coupling.", "The remaining notes are on the crystal's structure and ground state.", "A real form can lie above another if it is made at high pressure or temperature. DFT can also misrank two forms, as r²SCAN puts rutile above anatase, and hcp Co above bcc."], "values": {"mean_charges_e": {"Rh": -0.19, "Te": 0.1}, "mean_basin_volumes_Å3": {"Rh": 17.9, "Te": 25.3}}, "structure": {"cell": {"a": 6.499}, "sites": [["Rh", "4a", 0, 0, 0], ["Te", "8c", 0.3687, 0.3687, 0.3687]], "relaxed_in": "r²SCAN", "starting_structure": "a measured one from the Crystallography Open Database"}, "ground_state": {"method": "r²SCAN", "program": "our DFT code", "energy_above_hull_meV_per_atom": 37, "magnetic_order": "none"}, "notes_on_the_results": {"notes": ["The remaining notes are on the crystal's structure and ground state.", "The crystal lies 37 meV per atom above another structure of this formula, one built by analogy with a form of IrTe₂, in space group C2/m."]}, "run_times": {"this_property": ["Our DFT code, r²SCAN single point with Bader charges (12 atoms, 432 k-points): 24 s on 4 vCPUs (AMD EPYC)."]}}